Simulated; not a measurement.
{"formula": "La2MgZnSe5", "space_group": "Cmc2_1", "property": "large polarons", "method": {"name": "r²SCAN, by Fröhlich's model and Feynman's solution of it, from the band masses, the Born charges and the vibrations at Γ", "program": "dft", "known_error": "In our tests on six simple semiconductors and halides, the electrons' coupling lay within 20% of the value that follows from measurements in five (listed by Devreese, arXiv:cond-mat/0004497) and was half of it in CuCl (whose measured phonon we took from memory), and holes, edges of d or f bands and compounds of Pb, Bi or Po weren't tested."}, "notes": ["Spin–orbit coupling is left out. Where an edge is made of the levels of Se, other than s levels, it can change that carrier's mass severalfold, and the other values change with the mass.", "Masses are in electron masses, at the polar phonons' energy from each band edge, and α is the Fröhlich coupling. The model leaves out short-range forces, which can trap a carrier whatever its α.", "Here k is in the reciprocal vectors of the cell that is given.", "The remaining notes are on the crystal's structure and ground state.", "The gap in r²SCAN is typically 20 to 30% too narrow, by our tests."], "caution": "Some of these results are doubtful; see the notes after them.", "structure": {"cell": {"a": 4.119, "b": 17.619, "c": 12.137}, "sites": [["La", "4a", 0, 0.1149, 0], ["La", "4a", 0, 0.1319, 0.3837], ["Mg", "4a", 0, 0.2036, 0.6749], ["Zn", "4a", 0, 0.4423, 0.2339], ["Se", "4a", 0, 0.0483, 0.63], ["Se", "4a", 0, 0.2882, 0.0246], ["Se", "4a", 0, 0.3115, 0.33], ["Se", "4a", 0, 0.3544, 0.6871], ["Se", "4a", 0, 0.4969, 0.9118]], "relaxed_in": "r²SCAN", "starting_structure": "a calculated one from the Alexandria database"}, "values": {"electron_frohlich_coupling": 1.78, "electron_polaron_binding_meV": 46, "electron_polaron_mass_m_e": 1.3, "hole_frohlich_coupling": 1.47, "hole_polaron_binding_meV": 38, "hole_polaron_mass_m_e": 0.76, "mean_longitudinal_polar_phonon_meV": 25}, "ground_state": {"method": "r²SCAN", "program": "dft", "energy_above_hull_meV_per_atom": 17, "magnetic_order": "none"}, "notes_on_the_results": {"notes": ["ε∞ is 7.66 and ε₀ is 19.1, and 1/ε∞ − 1/ε₀, as a mean over directions, is 0.0782. The longitudinal polar modes that screen most lie between 18 and 32 meV.", "Electrons, at the zone-boundary point k = (0, 1, 0): the conductivity mass is 0.87, and α uses ⟨√m⟩² = 0.94. Summed over the polar modes, α is 1.78, and with a mean phonon of 25 meV the length √(ħ/2mω) is 12.6 Å. The polaron is bound by 46.3 meV, and its mass is 1.3. By direction and band, the masses run from about 0.56 to 2.0 or more, so one mass stands for them only roughly.", "Holes, at Γ: the conductivity mass is 0.53, and α uses ⟨√m⟩² = 0.65. Summed over the polar modes, α is 1.47, and with a mean phonon of 26 meV the length √(ħ/2mω) is 15.2 Å. The polaron is bound by 38.2 meV, and its mass is 0.76. With the band's anisotropy, the coupling is taken to add to the polaron's mass as α = 1.92 would in a round band. By direction and band, the masses run from about 0.22 to 1.3 or more, so one mass stands for them only roughly.", "With so narrow a calculated gap, ε∞ and a light band's mass can be far off, and the polarons' values with them."]}, "run_times": {"this_property": ["r²SCAN DFPT Γ-point phonons, permittivity and Born charges with their ground state (18 atoms, 40 k-points, further k-points of its own for the field's response): 5.0 min on 16 vCPUs (Intel Xeon).", "r²SCAN single point with band energies, 2 runs (18 atoms, 24 k-points, bands at 56 k-points): 30 to 43 s each on 16 vCPUs (Intel Xeon).", "Together these used 1.7 vCPU-hours."]}}